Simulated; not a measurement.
{"formula": "SrF2", "space_group": "Fm-3m", "property": "the optical frequencies, with the atoms that move in each", "method": {"name": "lattice dynamics at Γ, starting from the crystal as relaxed in PBE0", "program": "our DFT code", "run_in": "PBE0", "as_run": ["Our DFT code calculated the vibrations at Γ by perturbation theory in PBE0, for the relaxed crystal."], "in_general": "The harmonic frequencies at the zone centre of the primitive cell are calculated in the ground state's own method and magnetic order, for a metal or an insulator. They leave out the longitudinal shift, anharmonicity and the rest of the zone, so they can't show that a crystal is stable. Against 15 or more crystals' measurements, r²SCAN's and HSE06's highest frequency was typically 2 or 3% off, more if soft. Our DFT code gives the force constants, or VASP the forces on displaced atoms, from which our own scripts take them. The scripts impose the crystal's symmetry and the acoustic sum rule, and find the modes."}, "notes": ["Our DFT code calculated the vibrations at Γ by perturbation theory in PBE0, for the relaxed crystal."], "values": {"lowest_optical_vibration_at_Γ_in_cm⁻¹": 208, "highest_vibration_at_Γ_without_the_longitudinal_shift_in_cm⁻¹": 281}, "structure": {"cell": {"a": 5.807}, "sites": [["Sr", "4a", 0, 0, 0], ["F", "8c", 0.25, 0.25, 0.25]], "relaxed_in": "PBE0", "starting_structure": "a measured one from the Crystallography Open Database"}, "notes_on_the_results": {"notes": ["Optical vibrations at Γ in cm⁻¹, each with the element that has the largest share of its kinetic energy: 208 (×3, 70% F), 281 (×3, 100% F). In a polar crystal these are the transverse frequencies.", "Each element's frequency in cm⁻¹, if one of its atoms moved in every primitive cell, all in step, with the other atoms held, as a root mean square over sites and directions: Sr 114 and F 233. The root mean square of all the frequencies at Γ, with the three acoustic ones as zero, is 202 cm⁻¹."]}, "run_times": {"this_calculation": ["Our DFT code, PBE0 DFPT Γ-point phonons with their ground state (3 atoms, 6×6×6 k-mesh): 18 s on 16 vCPUs (Intel Xeon)."]}}